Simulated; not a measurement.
{"reaction": "[Hf(OH)₄(H₂O)₂] + C₅H₉NO₄ ⇌ [Hf(C₅H₇NO₄)(OH)₂(H₂O)₂] + 2 H₂O", "what": "Exchange of hydroxide, oxide or water for C₅H₉NO₄, to give Hf(IV) with 1 × L-glutamate, at a net charge of 0", "ligand": {"name": "L-glutamate", "as_a_neutral_molecule": "C₅H₉NO₄", "SMILES_without_its_movable_protons,_and_with_its_donors_numbered": "[NH2:1][C@@H](CCC([O-:4])=[O:5])C([O-:2])=[O:3]"}, "about": "An equilibrium in water at 25 °C and infinite dilution, of the sort that decides what wet etches, cleans and polishes dissolve and keep in solution. A complex here has one central atom, and is given in its lowest form found, with whatever number of bound waters that has. Ions and ligands are crossed to fill series, so many of these species would really precipitate, polymerise or react further, or form too slowly to be seen, and none of that is considered.", "series": ["Exchange of hydroxide, oxide or water for C₅H₉NO₄, to give M(IV) with 1 × L-glutamate, at a net charge of 0", "Exchange of hydroxide, oxide or water for L, with a charge of 0, to give Hf(IV) with 1 × L, at a net charge of 0", "Exchange of hydroxide, oxide or water for C₅H₉NO₄, to give Hf(IV) with n × L-glutamate, at a net charge of 0", "Exchange of hydroxide, oxide or water for C₅H₉NO₄, to give Hf(IV) with 1 × L-glutamate, at a net charge of q"], "method": {"solvent": "There are two models of the water, both inside a continuum. The fuller one gives each solute 12 explicit outer waters, beyond any that are bound to its centre. The other has no outer waters. The continuum has no hydrogen bonds, and hydrates small or highly charged ions too weakly, so without outer waters a reaction that neutralises charge is often too favourable by many powers of ten.", "structures": "The learned potential OrbMol-v2, with a cheap continuum and corrections from DFT, searched the number of bound waters, the donors, the protons' places, the shape and the conformation. The lowest forms were then relaxed in B3LYP-D4 by PySCF, in C-PCM water with SMD's radii, with def2-SVP on H to F, def2-TZVP on heavier atoms (less the main groups' f functions), and diffuse functions on N, chalcogens and halogens. They were ranked by their free energy in ωB97M-V, the main method, less 8 kJ/mol for each bound water, which is our estimate of its gain from outer waters. The lowest was given outer waters, as were any close second and any likely form with one or two more bound waters, which may last only among outer ones. The lowest of those was then taken, by that method and the potential's vibrations, or by DFT's own where those were in doubt. It's used in every method. The model with no outer waters uses the form from which that cluster was begun, which needn't be its own lowest. Except under its clusters, a species is described below as it is with no outer waters.", "outer_waters": "The learned potential searched about 250 arrangements of the outer waters on that form, and B3LYP-D4 relaxed the whole of the likeliest cluster in which the solute keeps its protons and ligands. Its vibrations are from one-sided differences of DFT's forces, less the potential's estimate of their anharmonic error. A solute X has the chemical potential of X(H₂O)₁₂, less that of (H₂O)₁₂ at a twelfth of the liquid's concentration. One minimum so stands for the liquid's many arrangements. Bound waters may come off as it relaxes, which leaves more than 12 outer ones, and those further ones are subtracted at water's own chemical potential. The solute's conformation isn't searched again among the waters, so it may keep an inner hydrogen bond that they would really open. A free ligand, or an ion with only water's ligands, usually has the mean of two or three independent searches. Any CCSD(T) value with outer waters is ωB97M-V's, plus what CCSD(T) changes in the reaction without them, in which each proton is for this counted as H₃O⁺ less H₂O. There is none if a species has another form among the waters.", "free_energies": "All methods share the terms for nuclear motion: a rigid rotor with B3LYP-D4's unscaled harmonic vibrations, from differences of its forces, with Grimme's free-rotor entropy for modes under about 100 cm⁻¹. Small imaginary wavenumbers, which waters' nearly free turns often give, count as real. The terms include the spin's multiplicity and the symmetry number, which for a complex and its clusters is that of its donors on the nearest ideal polyhedron, halved if it's chiral and its ligand isn't. A linear complex has the whole molecule's, if that is larger. Other forms, conformers and orbital degeneracy aren't counted. Solutes are at 1 mol/L, and water is the pure liquid.", "stand_ins": "So it searched again, with a closed-shell element standing in for the centre, for the outer waters of [Hf(OH)₄(H₂O)₂], and for the outer waters of [Hf(C₅H₇NO₄)(OH)₂(H₂O)₂]. DFT relaxed both results with the real element, and the second was taken if it was clearly lower or a new form.", "open_forms": "Where one of the free ligand's lowest forms was closed by a hydrogen bond from an acidic OH, its open conformers were searched too, and the lowest was also given outer waters, unless it lay far higher.", "energies": "Final energies are single points by PySCF, in the def2-TZVPD basis with density fitting, in SMD's continuum of water at 25 °C, with SMD18's radii for Br and I and at least 2 Å for each metal. Elements past Kr have def2's scalar-relativistic core potentials, and there is no other relativity, no spin–orbit coupling and no counterpoise correction. The second continuum is C-PCM, with 1.2 times the van der Waals radii (1.32 Å for H, and at least 2.4 Å for metals) and no surface tensions. The values in a vacuum are on the same structures. There most ions with two or more negative charges don't bind their last electrons, which only the basis holds in.", "water": "With outer waters, a water molecule's chemical potential is the step from (H₂O)₁₂ to (H₂O)₁₃, by the means of about 16 searches of each. Without them, it's that of one molecule in the continuum, at 55.34 mol/L.", "properties": "Charges, spins and Wiberg's bond orders are of ωB97M-V's orbitals in SMD, in intrinsic atomic orbitals that are built on the free atoms' Hartree–Fock orbitals. The frontier levels are that calculation's too, where the lowest empty one is often a diffuse state, and the dipole is about the centre of mass.", "tests": "Of 464 species that were searched again with twice the starts, 13 came out over 14 kJ/mol lower with outer waters, which is 2.5 powers of ten in a constant, and 13 as much higher. The largest fall was 25 kJ/mol. Of 925 searches of outer waters on ions that had several, 1 ended over 25 kJ/mol above their middle one, or the lower of two. Such a stray is left out, but wouldn't be noticed in a complex with a ligand, which nearly always has only one. In 189 reactions with no outer waters, ωB97M-V/def2-QZVPPD was 2.9 kJ/mol from the main method on average (4.2% of their free energies' mean size). In 189 reactions with no outer waters, ωB97M-V by Psi4 was 0.9 kJ/mol from the main method on average (1.3% of their free energies' mean size).", "runs": "The runs below include those on rival forms, whose warnings needn't apply to the forms that are used."}, "results": [{"model": "with 12 outer waters", "equation": "[Hf(OH)₄(H₂O)₂] + C₅H₉NO₄ ⇌ [Hf(C₅H₇NO₄)(OH)₂(H₂O)₂] + 2 H₂O", "known_error": "We found too few measured constants of this sort to check it. As a rough guide, this is the check of our binding constants. Against 553 binding constants that were measured, or follow from measured constants, ωB97M-V's values with 12 outer waters were 2.5 powers of ten off on average (50% of their mean size), with a mean error of +1.8.", "scatter": "Independent searches of one solute's outer waters scatter by about 6 kJ/mol, which here is a standard deviation of about 1.3 in the value.", "log₁₀ K of exchange": {"ωB97M-V": 7.3, "PBE0-D3(BJ)": 7.1, "r²SCAN-D4": 5.2}, "agreement": "The 3 methods agree in sign, and span 2.1, or 29% of ωB97M-V's value. They share the structures and the model of the water, whose errors aren't in that spread."}, {"model": "with no outer waters", "equation": "[Hf(OH)₄(H₂O)₂] + C₅H₉NO₄ ⇌ [Hf(C₅H₇NO₄)(OH)₂(H₂O)₂] + 2 H₂O", "known_error": "We found too few measured constants of this sort to check it. As a rough guide, this is the check of our binding constants. Against 553 binding constants that were measured, or follow from measured constants, ωB97M-V's values with no outer waters were 9.3 powers of ten off on average (185% of their mean size), with a mean error of +9.3.", "log₁₀ K of exchange": {"ωB97M-V": 9.5, "PBE0-D3(BJ)": 8.1, "r²SCAN-D4": 7.7, "LC-ωPBE-D3(BJ)": 9.5}, "agreement": "The 4 methods agree in sign, and span 1.8, or 19% of ωB97M-V's value. They share the structures and the model of the water, whose errors aren't in that spread.", "in_another_continuum": {"ωB97M-V in C-PCM": 11.7}}], "free_energy's_parts_kJ_per_mol": {"ωB97M-V energy in a vacuum": -187.5, "ωB97M-V SMD solvation": 120.8, "B3LYP-D4 nuclear motion, with spin and symmetry": 12.5, "total with no outer waters": -54.1, "ωB97M-V change to the model with outer waters": 12.6, "total with 12 outer waters": -41.5}, "species": [{"species": "[Hf(OH)₄(H₂O)₂]", "spin": "singlet", "coordination_number": 6, "shape": "distorted octahedral", "opposite_each_other": ["H₂O and OH", "H₂O and OH", "OH and OH"], "bonds_to_the_centre": [{"donor": "OH", "B3LYP-D4_lengths_Å": [2.021, 2.024, 2.038, 2.04], "ωB97M-V_bond_orders": [0.82, 0.81, 0.76, 0.76]}, {"donor": "H₂O", "B3LYP-D4_lengths_Å": [2.356, 2.368], "ωB97M-V_bond_orders": [0.29, 0.28]}], "ωB97M-V_charges_e": {"Hf": 1.69, "H₂O, on average": 0.17, "OH, on average": -0.51}, "most_positive_proton": {"on": "O", "ωB97M-V_charge_e": 0.435, "B3LYP-D4_bond_length_Å": 0.971}, "ωB97M-V_levels_eV": {"highest filled": -10.552, "lowest empty": 0.599}, "ωB97M-V_dipole_D": 15.72, "ωB97M-V_SMD_solvation_energy_kJ_per_mol": -217.2, "B3LYP-D4_zero_point_energy_kJ_per_mol": 253.5, "symmetry_number": 2, "searched": {"relaxations by the learned potential": 264, "constitutions ranked by DFT": 9, "forms that DFT began to relax": 6}, "other_forms": [{"form": "[Hf(OH)₄(H₂O)]", "spin": "singlet", "shape": "trigonal bipyramidal", "donors": {"OH": 4, "H₂O": 1}, "free_energy_above_it_with_no_outer_waters_kJ_per_mol": {"ωB97M-V": 10.7, "PBE0-D3(BJ)": 4.7, "r²SCAN-D4": 11.2, "LC-ωPBE-D3(BJ)": 7.1}}], "its_clusters_with_outer_waters": [{"hydrogen_bonds_given_to_the_outer_waters": 7, "hydrogen_bonds_taken_from_them": 5, "ωB97M-V_charge_on_them_e": 0.03, "B3LYP-D4_bonds_to_the_centre_Å": {"OH": [1.998, 2.036, 2.067, 2.097], "H₂O": [2.283, 2.369]}, "ωB97M-V_chemical_potential_less_that_with_no_outer_waters_kJ_per_mol": -18.2}, {"hydrogen_bonds_given_to_the_outer_waters": 8, "hydrogen_bonds_taken_from_them": 5, "ωB97M-V_charge_on_them_e": 0.0, "B3LYP-D4_bonds_to_the_centre_Å": {"OH": [2.013, 2.021, 2.071, 2.114], "H₂O": [2.293, 2.334]}, "ωB97M-V_chemical_potential_less_that_with_no_outer_waters_kJ_per_mol": -17.4}, {"hydrogen_bonds_given_to_the_outer_waters": 6, "hydrogen_bonds_taken_from_them": 4, "ωB97M-V_charge_on_them_e": 0.13, "B3LYP-D4_bonds_to_the_centre_Å": {"OH": [2.0, 2.057, 2.061, 2.087], "H₂O": [2.28, 2.326]}, "ωB97M-V_chemical_potential_less_that_with_no_outer_waters_kJ_per_mol": -18.5}]}, {"species": "C₅H₉NO₄", "spin": "singlet", "the_ligands'_movable_protons_are_on": {"amine N": 1, "carboxyl O (like atom 4)": 1}, "most_positive_proton": {"on": "O", "ωB97M-V_charge_e": 0.432, "B3LYP-D4_bond_length_Å": 0.977}, "ωB97M-V_most_negative_donor's_charge_e": -0.75, "ωB97M-V_levels_eV": {"highest filled": -9.943, "lowest empty": 0.902}, "ωB97M-V_dipole_D": 13.66, "ωB97M-V_SMD_solvation_energy_kJ_per_mol": -165.8, "B3LYP-D4_zero_point_energy_kJ_per_mol": 400.9, "symmetry_number": 1, "searched": {"relaxations by the learned potential": 660, "constitutions ranked by DFT": 9, "forms that DFT began to relax": 22}, "other_forms": [{"form": "C₅H₉NO₄", "spin": "singlet", "the_ligands'_movable_protons_are_on": {"amine N": 1, "carboxyl O (like atom 4)": 1}, "conformation": "closed by a hydrogen bond from an acidic OH to another of its oxygens", "free_energy_above_it_with_no_outer_waters_kJ_per_mol": {"ωB97M-V": -6.1, "PBE0-D3(BJ)": -8.2, "r²SCAN-D4": -10.0, "LC-ωPBE-D3(BJ)": -8.2}}], "forms_compared_with_outer_waters": {"about": "Each is from its own search, and as DFT left it. Their free energies are by ωB97M-V and the learned potential's vibrations, and are unsure by about 10 kJ/mol. ", "forms": [{"form": "C₅H₉NO₄", "spin": "singlet", "the_ligands'_movable_protons_are_on": {"amine N": 1, "carboxyl O (like atom 4)": 1}, "free_energy_kJ_per_mol": 0}, {"form": "C₅H₉NO₄", "spin": "singlet", "the_ligands'_movable_protons_are_on": {"amine N": 1, "carboxyl O (like atom 4)": 1}, "conformation": "closed by a hydrogen bond from an acidic OH to another of its oxygens", "free_energy_kJ_per_mol": 15}]}, "its_clusters_with_outer_waters": [{"hydrogen_bonds_given_to_the_outer_waters": 2, "hydrogen_bonds_taken_from_them": 6, "ωB97M-V_charge_on_them_e": -0.13, "ωB97M-V_chemical_potential_less_that_with_no_outer_waters_kJ_per_mol": -8.9}, {"hydrogen_bonds_given_to_the_outer_waters": 3, "hydrogen_bonds_taken_from_them": 5, "ωB97M-V_charge_on_them_e": -0.08, "ωB97M-V_chemical_potential_less_that_with_no_outer_waters_kJ_per_mol": -9.2}, {"hydrogen_bonds_given_to_the_outer_waters": 3, "hydrogen_bonds_taken_from_them": 7, "ωB97M-V_charge_on_them_e": -0.12, "ωB97M-V_chemical_potential_less_that_with_no_outer_waters_kJ_per_mol": -19.9}]}, {"species": "[Hf(C₅H₇NO₄)(OH)₂(H₂O)₂]", "spin": "singlet", "coordination_number": 7, "shape": "distorted pentagonal bipyramidal", "opposite_each_other": ["OH and carboxyl O (like atom 4) of C₅H₇NO₄"], "bonds_to_the_centre": [{"donor": "carboxyl O (like atom 4) of C₅H₇NO₄", "B3LYP-D4_lengths_Å": [2.119], "ωB97M-V_bond_orders": [0.52]}, {"donor": "carboxyl O (like atom 2) of C₅H₇NO₄", "B3LYP-D4_lengths_Å": [2.184], "ωB97M-V_bond_orders": [0.48]}, {"donor": "amine N of C₅H₇NO₄", "B3LYP-D4_lengths_Å": [2.419], "ωB97M-V_bond_orders": [0.34]}, {"donor": "OH", "B3LYP-D4_lengths_Å": [2.002, 2.037], "ωB97M-V_bond_orders": [0.85, 0.8]}, {"donor": "H₂O", "B3LYP-D4_lengths_Å": [2.3, 2.37], "ωB97M-V_bond_orders": [0.34, 0.3]}], "ωB97M-V_charges_e": {"Hf": 1.69, "C₅H₇NO₄": -1.07, "H₂O, on average": 0.17, "OH, on average": -0.48}, "most_positive_proton": {"on": "O", "ωB97M-V_charge_e": 0.439, "B3LYP-D4_bond_length_Å": 0.971}, "ωB97M-V_levels_eV": {"highest filled": -10.196, "lowest empty": 0.674}, "ωB97M-V_dipole_D": 14.18, "ωB97M-V_SMD_solvation_energy_kJ_per_mol": -200.6, "B3LYP-D4_zero_point_energy_kJ_per_mol": 541.3, "symmetry_number": 1, "searched": {"relaxations by the learned potential": 264, "constitutions ranked by DFT": 32, "forms that DFT began to relax": 9}, "other_forms": [{"form": "[Hf(C₅H₈NO₄)(OH)₃(H₂O)]", "spin": "singlet", "shape": "octahedral", "donors": {"carboxyl O (like atom 4) of C₅H₈NO₄": 1, "carboxyl O (like atom 2) of C₅H₈NO₄": 1, "OH": 3, "H₂O": 1}, "the_ligands'_movable_protons_are_on": {"amine N": 1}, "free_energy_above_it_with_no_outer_waters_kJ_per_mol": {"ωB97M-V": 5.6, "PBE0-D3(BJ)": 2.1, "r²SCAN-D4": -0.1, "LC-ωPBE-D3(BJ)": 4.0}}, {"form": "[Hf(C₅H₇NO₄)(OH)₂(H₂O)]", "spin": "singlet", "shape": "octahedral", "donors": {"amine N of C₅H₇NO₄": 1, "carboxyl O (like atom 4) of C₅H₇NO₄": 1, "carboxyl O (like atom 2) of C₅H₇NO₄": 1, "OH": 2, "H₂O": 1}, "free_energy_above_it_with_no_outer_waters_kJ_per_mol": {"ωB97M-V": -2.0, "PBE0-D3(BJ)": -8.5, "r²SCAN-D4": 0.4, "LC-ωPBE-D3(BJ)": -9.5}}], "B3LYP-D4_harmonic_wavenumbers_cm⁻¹": "50 80 87 105 116 128 136 149 174 184 186 205 209 235 240 254 268 271 285 295 313 332 348 356 375 416 432 473 493 521 553 569 580 583 610 620 624 666 751 789 811 837 896 931 966 1028 1045 1094 1123 1162 1195 1253 1302 1336 1349 1362 1390 1394 1435 1456 1532 1571 1608 1630 1664 3057 3072 3076 3118 3135 3476 3532 3538 3748 3800 3830 3832 3843", "B3LYP-D4_atoms_Å": "Hf 0.000 0.000 0.000; N 0.189 -2.220 -0.943; C -1.110 -2.845 -1.272; C -1.594 -3.816 -0.180; C -1.990 -3.217 1.187; C -0.869 -2.397 1.792; O -0.911 -1.118 1.552; O 0.074 -2.920 2.403; C -2.109 -1.718 -1.560; O -1.720 -0.529 -1.237; O -3.205 -1.970 -2.069; H 0.778 -2.872 -0.419; H 0.700 -2.039 -1.810; H -1.022 -3.433 -2.199; H -2.468 -4.352 -0.577; H -0.801 -4.568 -0.037; H -2.233 -4.048 1.864; H -2.880 -2.581 1.077; O 0.836 1.337 1.674; O 1.820 -1.029 1.115; O 1.375 0.468 -1.378; O -1.033 1.755 -0.054; H 0.710 2.295 1.579; H 1.751 1.186 1.963; H 2.549 -1.388 0.585; H 1.521 -1.751 1.712; H 2.139 -0.047 -1.669; H -1.808 1.781 -0.631", "forms_compared_with_outer_waters": {"about": "Each is from its own search, and as DFT left it. Their free energies are by ωB97M-V and the learned potential's vibrations, and are unsure by about 10 kJ/mol. ", "forms": [{"form": "[Hf(C₅H₇NO₄)(OH)₂(H₂O)₂]", "spin": "singlet", "shape": "pentagonal bipyramidal", "donors": {"amine N of C₅H₇NO₄": 1, "carboxyl O (like atom 4) of C₅H₇NO₄": 1, "carboxyl O (like atom 2) of C₅H₇NO₄": 1, "H₂O": 2, "OH": 2}, "free_energy_kJ_per_mol": 0}, {"form": "[Hf(C₅H₈NO₄)(OH)₃(H₂O)]", "spin": "singlet", "shape": "octahedral", "donors": {"carboxyl O (like atom 4) of C₅H₈NO₄": 1, "carboxyl O (like atom 2) of C₅H₈NO₄": 1, "OH": 3, "H₂O": 1}, "the_ligands'_movable_protons_are_on": {"amine N": 1}, "free_energy_kJ_per_mol": 25}]}, "its_clusters_with_outer_waters": [{"hydrogen_bonds_given_to_the_outer_waters": 6, "hydrogen_bonds_taken_from_them": 7, "ωB97M-V_charge_on_them_e": -0.11, "B3LYP-D4_bonds_to_the_centre_Å": {"carboxyl O (like atom 4) of C₅H₇NO₄": [2.122], "carboxyl O (like atom 2) of C₅H₇NO₄": [2.205], "amine N of C₅H₇NO₄": [2.389], "OH": [2.044, 2.088], "H₂O": [2.221, 2.273]}, "ωB97M-V_chemical_potential_less_that_with_no_outer_waters_kJ_per_mol": -36.1}], "the_first_cluster's_B3LYP-D4_atoms_Å": "Hf 0.000 0.000 0.000; N -0.373 -2.275 -0.628; C -1.788 -2.645 -0.809; C -2.418 -3.260 0.454; C -2.601 -2.338 1.678; C -1.291 -1.886 2.292; O -0.752 -0.816 1.808; O -0.752 -2.539 3.203; C -2.531 -1.385 -1.245; O -1.929 -0.275 -1.031; O -3.665 -1.462 -1.752; H 0.098 -2.930 -0.001; H 0.123 -2.352 -1.526; H -1.893 -3.387 -1.615; H -3.410 -3.638 0.171; H -1.815 -4.138 0.734; H -3.160 -2.900 2.439; H -3.192 -1.452 1.402; O 1.331 1.297 1.217; O 1.873 -1.226 0.398; O 0.917 0.398 -1.783; O -1.008 1.817 0.205; H 1.215 2.279 1.237; H 2.011 1.012 1.884; H 2.767 -0.789 0.317; H 1.885 -1.652 1.295; H 0.526 1.124 -2.326; H -1.822 1.863 -0.318; O 1.871 4.071 -1.611; H 1.468 4.132 -0.718; H 2.472 3.294 -1.557; O 1.206 -1.855 -3.266; H 1.168 -0.991 -2.779; H 2.118 -2.162 -3.155; O -1.884 2.157 2.781; H -1.606 1.372 3.276; H -1.574 1.990 1.853; O 4.285 -0.047 0.364; H 4.052 0.677 -0.264; H 4.154 0.316 1.260; O 1.927 -2.117 2.961; H 2.389 -2.937 3.193; H 0.968 -2.269 3.170; O 0.570 3.864 0.846; H -0.164 3.270 0.535; H 0.249 4.242 1.697; O 0.039 2.666 -3.136; H 0.631 3.256 -2.605; H -0.860 2.907 -2.865; O 3.310 1.658 -1.559; H 3.795 1.549 -2.391; H 2.471 1.132 -1.670; O 3.130 0.364 2.956; H 2.742 -0.525 3.132; H 3.206 0.803 3.817; O -4.865 1.005 -2.165; H -4.183 1.660 -1.954; H -4.417 0.137 -2.022; O -0.493 4.455 3.336; H -1.042 3.637 3.230; H -1.131 5.181 3.407; O -4.861 -3.888 -2.340; H -5.179 -3.786 -3.249; H -4.417 -3.032 -2.135"}], "run_times": ["a search by a learned potential (OrbMol-v2, with a cheap continuum), with single points by B3LYP-D4 in C-PCM water in PySCF, 2 runs (3 to 18 atoms): 18 to 164 s each on 8 vCPUs (AMD EPYC).", "relaxation of the likeliest forms by B3LYP-D4 in C-PCM water, in PySCF, 4 runs (18 to 19 atoms): 314 to 462 s each on 8 vCPUs (AMD EPYC, Intel Xeon).", "a search by a learned potential (OrbMol-v2, with a cheap continuum), with single points and forces by B3LYP-D4 in C-PCM water in PySCF (21 atoms): 214 s on 8 vCPUs (AMD EPYC).", "relaxation of the likeliest forms by B3LYP-D4 in C-PCM water, in PySCF (3 atoms): 17 s on 4 vCPUs (AMD EPYC).", "vibrations by B3LYP-D4 in C-PCM water, in PySCF, 2 runs (3 to 12 atoms): 5 to 464 s each on 4 vCPUs (AMD EPYC).", "def2-TZVPD single points in PySCF, in four functionals in SMD water, and in ωB97M-V also in C-PCM and a vacuum, 8 runs (3 to 19 atoms): 11 to 468 s each on 4 vCPUs (AMD EPYC, Intel Xeon).", "vibrations by B3LYP-D4 in C-PCM water, in PySCF, 6 runs (15 to 28 atoms): 193 to 1,369 s each on 16 vCPUs (AMD EPYC, Intel Xeon).", "a search for forms with more bound waters by a learned potential (OrbMol-v2, with a cheap continuum), with single points by B3LYP-D4 in C-PCM water in PySCF, 2 runs (21 to 31 atoms): 96 to 120 s each on 8 vCPUs (AMD EPYC).", "a search of outer waters by a learned potential (OrbMol-v2, with a cheap continuum), 11 runs (51 to 64 atoms): 575 to 1,455 s each on 32 vCPUs (AMD EPYC, Intel Xeon).", "relaxation with outer waters by B3LYP-D4 in C-PCM water, in PySCF, 12 runs (51 to 55 atoms): 538 to 1,146 s each on 16 vCPUs (AMD EPYC, Intel Xeon).", "a search of outer waters by a learned potential (OrbMol-v2, with a cheap continuum), with a closed-shell stand-in for the centre, 5 runs (51 to 64 atoms): 645 to 1,740 s each on 32 vCPUs (AMD EPYC, Intel Xeon).", "vibrations with outer waters by B3LYP-D4 in C-PCM water, in PySCF, 16 runs (51 to 64 atoms): 1,506 to 3,517 s each on 32 vCPUs (AMD EPYC, Intel Xeon).", "def2-TZVPD single points in PySCF, in three functionals in SMD water, 9 runs (51 to 55 atoms): 943 to 1,632 s each on 16 vCPUs (AMD EPYC, Intel Xeon).", "a search by a learned potential (OrbMol-v2, with a cheap continuum), with single points by B3LYP-D4 in C-PCM water in PySCF, 2 runs (19 atoms): 212 to 236 s each on 16 vCPUs (AMD EPYC).", "a search by a learned potential (OrbMol-v2, with a cheap continuum), with single points and forces by B3LYP-D4 in C-PCM water in PySCF, 2 runs (19 to 37 atoms): 283 to 964 s each on 16 vCPUs (AMD EPYC).", "relaxation of the likeliest forms by B3LYP-D4 in C-PCM water, in PySCF (31 atoms): 773 s on 16 vCPUs (AMD EPYC).", "def2-TZVPD single points in PySCF, in four functionals in SMD water, and in ωB97M-V also in C-PCM and a vacuum, 4 runs (25 to 31 atoms): 717 to 1,223 s each on 8 vCPUs (AMD EPYC, Intel Xeon).", "relaxation with outer waters by B3LYP-D4 in C-PCM water, in PySCF, 4 runs (64 atoms): 925 to 1,276 s each on 32 vCPUs (AMD EPYC, Intel Xeon).", "def2-TZVPD single points in PySCF, in three functionals in SMD water, 2 runs (64 atoms): 1,142 to 1,681 s each on 32 vCPUs (AMD EPYC)."]}